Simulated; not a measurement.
{"formula": "BaCeP2", "space_group": "R-3m", "property": "band gap", "method": {"name": "HSE06, without phonons or spin–orbit coupling, but for the values that name the coupling", "program": "dft", "known_error": "In our three tests on gaps that end in an empty f level, HSE06 without spin–orbit coupling lay 0 to 1.1 eV above the measured optical gap."}, "notes": ["Coordinates of k are in the reciprocal axes of the conventional cell.", "The remaining notes are on the crystal's structure and ground state.", "r²SCAN leaves the 4f electron of trivalent Ce at the Fermi level, which can make an insulator a metal. A partly filled 4f shell has several states in r²SCAN, and a calculation can end in one that is up to 0.1 eV per atom above the lowest."], "caution": "The crystal's structure or ground state is in some doubt; see the notes after the results.", "structure": {"cell": {"a": 4.275, "c": 21.767}, "sites": [["Ba", "3a", 0, 0, 0], ["Ce", "3b", 0, 0, 0.5], ["P", "6c", 0, 0, 0.2347]], "relaxed_in": "r²SCAN+rVV10", "starting_structure": "a calculated one from the Alexandria database"}, "values": {"band_gap_eV": 1.02, "gap_type": "indirect", "valence_top_at": "Γ", "conduction_bottom_at": "zone-boundary point k = (0, 0.5, 1)", "least_direct_gap_eV": 1.21, "least_direct_gap_at": "zone-boundary point k = (0, 0.5, 1)", "band_gap_with_spin_orbit_eV": 0.96}, "ground_state": {"method": "r²SCAN+rVV10", "program": "dft", "energy_above_hull_meV_per_atom": 36, "band_gap_eV": 0.84, "magnetic_order": "none"}, "notes_on_the_results": {"notes": ["The gap with spin–orbit coupling is HSE06's, less the 0.06 eV that the coupling takes from the gap in r²SCAN on this structure.", "The remaining notes are on the crystal's structure and ground state.", "Its Ce comes out tetravalent, with no moment, which is doubtful in a compound without N, O, F or Cl: in our tests Ce was trivalent in all 30 such compounds that had a gap and a measured structure, though most of their formulas ask for that. So the real crystal, if it exists, may have moments on Ce, and then a narrower gap or none, whatever the method's usual error."]}, "run_times": {"this_property": ["HSE06 single point with band energies (4 atoms, 196 k-points, bands at 6 k-points): 1.8 min on 16 vCPUs (Intel Xeon).", "r²SCAN single point, 2 runs (4 atoms): 5 s (108 k-points) and 8 s (392 k-points) on 4 vCPUs (Intel Xeon).", "r²SCAN single point with band energies, 2 runs (4 atoms, 242 k-points): 12 s (bands at 30 k-points) and 21 s (bands at 150 k-points) on 4 vCPUs (Intel Xeon).", "r²SCAN+SOC single point with band energies (4 atoms, 196 k-points, with a search for the band edges over many further k-points): 6 s on 16 vCPUs (Intel Xeon).", "Together these used 34 vCPU-minutes.", "Of these, the runs added for a study of the band edges with spin–orbit coupling (methods run: r²SCAN, r²SCAN+SOC) used 4.7 vCPU-minutes.", "A calculation may also rest on runs that weren't added for it."]}}